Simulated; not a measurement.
{"material": "amorphous Ta₆₀Si₄₀ oxide", "family": "amorphous high-κ oxides", "design": {"base": "Ta", "second": "Si", "second_percent": 40, "third": null, "third_percent": 0, "fourth": null, "fourth_percent": 0, "nitrogen": 0}, "nominal_atomic_percent": {"O": 69.7, "Si": 12.12, "Ta": 18.18}, "method": "One cell of this glass, which learned potentials quenched from the melt and DFT then relaxed. One cell's values scatter about the glass's. Springs kept the hot anions from pairing. So fast a quench leaves more disorder than a real glass has, and the composition may really crystallise or unmix. VASP then calculated the cells in r²SCAN+rVV10 at one k-point, without spin. A cell counts as relaxed if no force is over 0.15 eV/Å. A learned potential proposes how the ions follow a strain or a field, and directions in which it slides are pinned. That can leave one cell's modulus a fifth too high. The moduli are Voigt's averages, an upper bound. Neighbours are counted within 1.32 times the cation's usual distance to its three nearest anions, and their means are over the cations. The mean bond length averages each kind of bond's median. The formation energy is from the elements' crystals and molecules, whose runs had their own cutoff and k-meshes, with no correction. The electrons' responses are plain r²SCAN's. The spectrum is of independent electrons on a finer mesh, with the empty bands raised by HSE06's shift. Tauc's line is fitted where α is 30,000 to 200,000 per cm, and no gap is given where it ends well below the cells' lowest transitions. The index is at 633 nm, from ε∞ in a finite field, with that spectrum's dispersion.", "check_against_measurements": {"summary": "Against measurements on dense films and bulk glasses of oxides and oxynitrides, this method's mean error, and its root-mean-square error in a change, were: density 1% low and 5% (45 cases); Young's modulus 18% low and 21% (29 cases); index 1% high and 3% (34 cases); dielectric constant κ 3% low and 37% (76 cases); Tauc gap 13% low and 23% (31 cases, and 1 with no value). Over amorphous materials of all sorts, they were 1% high and 2% for 50 bond lengths, and 1% high and 13% for 53 coordination numbers. No formation energy or thermal conductivity was compared.", "properties": {"density": {"bar": "met", "least_change_taken_as_resolved": "12%"}, "Young's modulus": {"bar": "missed, with an error in a change of 21% (23% among films), against a bar of 11% and 64% for predicting no change", "least_change_taken_as_resolved": "26%"}, "refractive index": {"bar": "missed, with an error in a change of 4.1% among films, against a bar of 3.5% and 19% for predicting no change", "least_change_taken_as_resolved": "7%"}, "dielectric constant κ": {"bar": "missed, with an error in a change of 37% (45% among films), against a bar of 15% and 90% for predicting no change", "least_change_taken_as_resolved": "57%"}, "Tauc gap": {"bar": "missed, with an error in a change of 23%, against a bar of 9% and 39% for predicting no change", "least_change_taken_as_resolved": "26%"}, "mean bond length": {"bar": "missed, with an error in a change of 2.7% among films, against a bar of 2% and 22% for predicting no change", "least_change_taken_as_resolved": "4%"}, "mean coordination number": {"bar": "missed, with an error in a change of 13% (15% among films), against a bar of 10% and 69% for predicting no change", "least_change_taken_as_resolved": "17%"}}}, "atoms_in_the_cell": {"O": 69, "Si": 12, "Ta": 18}, "density_g_per_cm3": 5.083, "youngs_modulus_gpa": 71.174, "mean_coordination": 4.767, "mean_bond_length_angstrom": 1.825, "formation_energy_ev_per_atom": -2.981, "static_dielectric_constant": 9.052, "refractive_index": 1.793, "tauc_gap_ev": 4.98, "bulk_modulus_gpa": 50.284, "shear_modulus_gpa": 28.152, "electronic_dielectric_constant": 3.115, "hse06_gap_between_levels_at_gamma_ev": 5.253, "failures": [], "structure_from_the_learned_potential": {"cubic_cell_side_angstrom": 11.641, "positions_angstrom": {"O": [[2.185, 2.697, 9.923], [7.831, 5.033, 10.866], [9.022, 1.209, 7.493], [5.789, 1.377, 7.903], [8.728, 0.316, 0.813], [11.284, 7.849, 1.991], [3.301, 0.66, 7.422], [11.06, 11.252, 7.676], [5.302, 10.576, 8.546], [7.677, 8.354, 6.481], [1.258, 7.406, 8.251], [1.355, 2.597, 7.483], [4.288, 4.52, 2.238], [9.938, 0.077, 10.143], [7.551, 9.744, 1.913], [3.32, 8.79, 8.907], [6.214, 6.412, 2.033], [5.954, 5.036, 6.682], [8.374, 5.811, 5.807], [9.914, 6.703, 9.895], [1.877, 9.401, 6.728], [8.895, 10.725, 6.172], [8.24, 7.45, 0.637], [4.084, 0.784, 9.897], [3.881, 6.832, 0.836], [0.738, 1.62, 2.921], [6.901, 8.217, 9.984], [5.564, 4.411, 0.101], [10.955, 6.38, 4.532], [4.183, 9.104, 2.148], [9.509, 9.175, 8.233], [4.252, 2.015, 3.014], [3.582, 2.229, 0.436], [10.577, 9.161, 10.889], [9.956, 3.803, 7.233], [2.532, 0.092, 2.118], [6.552, 2.638, 2.591], [6.265, 2.065, 11.619], [7.249, 0.182, 3.72], [11.133, 2.461, 9.309], [1.804, 0.523, 11.196], [4.055, 6.812, 3.444], [0.9, 9.779, 9.208], [0.584, 7.027, 10.89], [9.916, 10.08, 3.302], [6.305, 2.507, 5.557], [8.859, 7.561, 3.411], [2.169, 8.847, 0.483], [4.583, 0.222, 4.605], [5.267, 3.672, 9.239], [6.094, 8.432, 3.777], [0.745, 4.668, 9.135], [5.454, 7.605, 7.865], [0.908, 8.678, 4.314], [10.549, 3.749, 4.64], [4.641, 8.983, 11.147], [8.794, 2.349, 10.562], [10.209, 8.608, 5.702], [1.938, 11.001, 4.686], [10.81, 0.921, 5.515], [3.58, 8.978, 4.781], [2.3, 1.98, 5.202], [3.884, 3.158, 6.927], [7.574, 3.379, 8.549], [9.526, 1.369, 3.099], [7.753, 6.24, 8.542], [10.997, 1.512, 0.49], [10.78, 6.208, 7.377], [0.151, 10.467, 1.155]], "Si": [[1.884, 8.897, 8.244], [4.613, 6.078, 2.095], [4.484, 8.375, 3.593], [3.719, 8.452, 0.726], [9.966, 0.174, 6.667], [9.608, 1.137, 11.366], [2.071, 9.462, 5.132], [9.034, 9.167, 6.633], [2.977, 1.565, 10.751], [2.704, 2.052, 6.768], [4.613, 0.424, 8.409], [0.951, 3.06, 8.976]], "Ta": [[6.906, 6.654, 7.045], [5.189, 8.863, 9.304], [8.152, 6.83, 10.511], [5.707, 3.275, 7.382], [8.606, 11.165, 2.548], [10.107, 5.303, 5.873], [5.959, 1.536, 4.03], [10.684, 10.218, 9.291], [2.932, 0.744, 3.858], [7.398, 7.886, 2.384], [9.354, 2.678, 8.543], [5.084, 3.007, 1.346], [0.003, 6.36, 9.138], [10.9, 2.028, 4.033], [6.685, 3.491, 10.501], [0.314, 8.513, 0.415], [10.745, 8.173, 3.909], [0.883, 0.466, 1.186]]}}, "structure_relaxed_by_dft": {"cubic_cell_side_angstrom": 11.535, "positions_angstrom": {"O": [[2.055, 2.549, 9.841], [7.541, 5.133, 10.701], [8.917, 1.107, 7.577], [5.602, 1.468, 7.622], [8.784, 0.452, 1.009], [11.211, 7.626, 2.072], [3.075, 0.816, 7.301], [11.031, 10.993, 7.826], [5.125, 10.536, 8.222], [7.479, 8.426, 6.265], [1.755, 6.782, 8.205], [1.382, 2.98, 7.391], [4.206, 4.495, 2.255], [9.777, 11.441, 10.178], [7.653, 9.708, 2.027], [3.136, 8.855, 8.941], [6.158, 6.367, 1.969], [5.818, 5.128, 6.389], [8.358, 5.839, 5.793], [9.829, 6.784, 9.744], [1.85, 9.052, 6.652], [9.003, 10.684, 6.057], [8.131, 7.479, 0.554], [4.075, 0.811, 9.709], [3.8, 6.82, 0.822], [1.048, 1.572, 2.827], [6.818, 8.294, 9.78], [5.064, 4.498, 11.495], [10.955, 6.25, 4.549], [4.289, 9.058, 2.111], [9.074, 9.152, 8.199], [4.15, 2.048, 2.96], [3.43, 2.059, 0.447], [10.482, 9.047, 10.988], [9.77, 3.826, 7.302], [2.66, 11.377, 2.132], [6.432, 2.594, 2.389], [6.105, 2.268, 11.309], [7.309, 0.301, 3.753], [11.029, 2.179, 9.036], [1.857, 0.229, 11.029], [4.019, 6.79, 3.416], [0.422, 8.733, 8.863], [0.627, 6.893, 10.937], [9.929, 9.88, 3.449], [6.412, 2.659, 5.371], [8.827, 7.407, 3.373], [2.174, 8.871, 0.52], [4.55, 0.388, 4.641], [4.944, 3.901, 8.858], [6.117, 8.336, 3.793], [0.432, 4.542, 9.358], [5.29, 7.591, 7.744], [0.962, 8.61, 4.232], [10.684, 3.658, 4.756], [4.633, 8.969, 11.016], [8.896, 2.33, 10.536], [10.103, 8.405, 5.787], [1.954, 10.941, 4.779], [10.977, 1.026, 5.852], [3.63, 8.978, 4.739], [1.902, 1.998, 5.086], [3.84, 3.164, 6.428], [7.333, 3.317, 8.464], [9.94, 1.159, 3.371], [7.587, 6.265, 8.374], [11.092, 1.449, 0.435], [10.837, 6.193, 7.352], [0.118, 10.335, 1.341]], "Si": [[1.863, 8.399, 8.102], [4.556, 6.05, 2.057], [4.516, 8.33, 3.568], [3.726, 8.445, 0.707], [10.009, 0.176, 6.798], [9.64, 1.093, 11.314], [2.097, 9.365, 5.095], [8.884, 9.131, 6.529], [2.895, 1.414, 10.602], [2.547, 2.204, 6.589], [4.46, 0.5, 8.164], [0.843, 3.031, 8.917]], "Ta": [[6.786, 6.696, 6.838], [5.059, 8.882, 9.126], [8.048, 6.906, 10.3], [5.6, 3.356, 7.108], [8.73, 11.124, 2.7], [10.084, 5.25, 5.924], [5.933, 1.59, 3.956], [10.405, 9.9, 9.272], [2.865, 0.748, 3.75], [7.389, 7.832, 2.352], [9.174, 2.631, 8.582], [4.902, 3.006, 1.262], [0.124, 6.354, 9.131], [11.288, 1.99, 4.286], [6.263, 3.768, 10.234], [0.345, 8.374, 0.551], [10.681, 8.049, 3.958], [0.995, 0.362, 1.182]]}}, "run_times": ["melt and quench on the learned potential PET-MAD-S 1.6 (with VASP's single points, to correct its pressure), 6 runs (99 atoms): 3,729 to 8,438 s each on 4 vCPUs (AMD EPYC, Intel Xeon).", "r²SCAN+rVV10 relaxation in VASP, 6 runs (99 atoms): 562 to 2,237 s each on 16 vCPUs (AMD EPYC, Intel Xeon).", "r²SCAN response to a field in VASP, 4 runs (99 atoms): 1,339 to 2,831 s each on 16 vCPUs (AMD EPYC, Intel Xeon).", "r²SCAN+rVV10 force constants in VASP, 4 runs (99 atoms): 533 to 773 s each on 16 vCPUs (AMD EPYC, Intel Xeon).", "r²SCAN+rVV10 elastic constants in VASP, 6 runs (99 atoms): 892 to 1,198 s each on 16 vCPUs (AMD EPYC, Intel Xeon).", "HSE06 levels in VASP, 4 runs (99 atoms): 165 to 255 s each on 16 vCPUs (AMD EPYC).", "r²SCAN optical spectrum in VASP, 4 runs (99 atoms): 535 to 929 s each on 16 vCPUs (AMD EPYC, Intel Xeon).", "r²SCAN response to a field in VASP (again, by damped steps, as the Born charges had missed their sum rule), 3 runs (99 atoms): 1,519 to 4,084 s each on 16 vCPUs (AMD EPYC, Intel Xeon)."]}